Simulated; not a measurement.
{"property": "adsorption energy beyond DFT", "adsorbate": "PH3", "adsorbate_name": "phosphine", "adsorbate_formula": "H3P", "surface": "bare monoclinic ZrO₂(-111)", "series": ["Adsorption of the hydrides of Si, P, S and Cl on bare monoclinic ZrO₂(-111), changing the element", "Adsorption of the hydrides of group 15 on bare monoclinic ZrO₂(-111), changing the element", "Adsorption of the compounds MH3 on bare monoclinic ZrO₂(-111), changing the central atom M", "Adsorption of PH3 on bare oxides, changing the oxide", "Adsorption of PH3 on monoclinic ZrO₂(-111), changing how the surface is ended"], "definition": "The energy of the slab with one adsorbate, less those of the relaxed clean slab and the free adsorbate, so that a negative one means binding. It has no zero-point, thermal or spin–orbit term.", "slab": "The slab was cut from the bulk crystal, with 3 trilayers, of which the lowest is held. Its back is bare and relaxed. Its cell has 72 O and 36 Zr, and one adsorbate on one side, which is 0.75 per nm².", "structures": "A value beyond DFT is from single points on r²SCAN+rVV10's lattice and structures, and not at its own minimum. The structure with the adsorbate is the lowest found in which it stays whole, from poses that learned potentials proposed. Its P is bonded to 1 Zr of the surface.", "methods": {"RPA": "Exact exchange and the RPA's correlation on PBEsol's orbitals, with PAW, cutoffs of 570 eV for the orbitals and 200 eV for the response, and the DFT code's own corrections for that cutoff and for the mesh. It takes the whole slab, without spin, in a cell 22 Å high, with the Γ point, and the free adsorbate in a box. rSE adds renormalised single excitations.", "the functionals": "Plane-wave PAW DFT, with a dipole correction and Gaussian smearing of 0.01 eV, extrapolated to none. r²SCAN+rVV10 relaxed the slabs at a cutoff of 570 eV with the Γ point. rev-vdW-DF2, RPBE-D3, HSE06-D3 and ωB97M-V are self-consistent single points on those structures, at 510 eV (570 for ωB97M-V). D3 is the dftd3 library's, with zero damping for RPBE and Becke–Johnson damping for HSE06. The free adsorbate is in a box, at Γ. The DFT code's cutoffs are the middle of a smooth edge, and its single points have its search for lower electronic states. The slab's runs have no spin, and that with the adsorbate was tested for a magnetic state."}, "known_errors": {"beyond DFT": "This sort of face and adsorbate is unchecked against measurements. Against 13 measured energies of small molecules on bare TiO₂, RPA+rSE erred by 0.23 eV (29%) on average, nearly all by binding too strongly, which missed our marks; RPA erred by 0.06 eV (8%) on average, which met our marks; r²SCAN+rVV10 erred by 0.14 eV (18%) in the same cases. rSE can overshoot in bonds to a metal with an empty d shell. In 76 adsorptions on covalent faces, mostly weak ones (with a median of 0.4 eV), correcting a cluster to CCSD(T) moved RPA+rSE by 0.03 eV (6%) on average, and the RPA alone lay 0.09 eV (17%) from the result. In tests of convergence alone, a finer mesh or a higher response cutoff moved the RPA by 0.01 eV (1%) on average.", "the functionals": "Against 25 measured energies of small molecules on bare MgO, TiO₂ and ZnO, r²SCAN+rVV10 passed our check. It missed them by 0.12 eV on average (20% of their mean), always binding too strongly, and changes between like cases by 0.08 eV (23%). The other methods' errors in the energies were 9% in rev-vdW-DF2, 17% in RPBE-D3, 24% in HSE06-D3 and 19% in ωB97M-V. None of those adsorbates had P, so this case counts as unchecked. In 76 adsorptions of molecules on silicon and, less often, its oxide and nitride, mostly weak ones, the mean differences from our values corrected to CCSD(T) were 8% (0.05 eV) for r²SCAN+rVV10, 10% for rev-vdW-DF2, 12% for ωB97M-V, 15% for RPBE-D3 and 17% for HSE06-D3. In 70 random cases, two searches that were at least as thorough as this one differed by over 0.05 eV in five (by up to 1.2 eV, or about 50%), and in a sixth only one of them found a minimum with the molecule whole. So a lower structure is missed in a few per cent or more. In 25 cases, 1.3 to 2 times the area moved the energy by 0.02 eV on average (1%), and 0.19 at most. In 27 cases on nine crystalline faces, a slab half as thick again moved it by 0.01 eV on average (1%) and 0.08 at most, but on rutile TiO₂(110) the thickness moved it by up to 0.3 eV (12%)."}, "adsorption_energy_eV": {"RPA+rSE": -0.74, "RPA": -0.63, "r²SCAN+rVV10": -0.7, "rev-vdW-DF2": -0.63, "RPBE-D3": -0.59, "HSE06-D3": -0.82, "ωB97M-V": -0.71}, "agreement": "All the methods agree on the sign.", "parts_of_RPA+rSE_eV": {"without_correlation": -0.07, "RPA_correlation": -0.56, "single_excitations": -0.11}, "structure": {"about": "In Å, from the slab's nearest atom, with z along the outward normal.", "cell_ang": [[11.97, 0.0, 0.0], [-4.981, 11.115, 0.0], [0.0, 0.0, 26.0]], "adsorbate": ["P -1.65 -2.65 1.72", "H -1.06 -3.55 2.63", "H -0.81 -1.54 1.96", "H -2.74 -2.26 2.53"], "nearest_atoms_of_the_slab": ["O 0.00 0.00 0.00", "Zr -2.14 -3.07 -1.09", "O -2.76 -0.93 -0.51", "O -0.10 -2.49 -1.18", "O -3.35 -4.65 -0.45", "O -0.89 -4.83 -0.94", "Zr -1.52 0.91 -0.91", "Zr 1.10 -0.81 -1.44", "O -4.16 -2.60 -1.92", "Zr 1.04 -4.29 -1.45"]}, "run_times": ["the RPA on PBEsol's orbitals, in the DFT code (112 atoms): 59 s on one H200.", "the RPA on PBEsol's orbitals, in the DFT code, 2 runs (4 to 108 atoms): 15 to 62 s each on one H100."]}